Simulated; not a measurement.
{"property": "capture of carriers at a defect's level", "host": "β-Si₃N₄", "formula": "Si3N4", "space_group": "P6_3/m", "defect": "Sn on a site of Si", "symbol": "Sn_Si", "level": "(0/-1)", "series": ["Capture at the levels of Sn_Si in β-Si₃N₄", "Capture at the (0/-1) level of Sn_Si in β-Si₃N₄, alone and with a neighbouring defect", "Capture at the (0/-1) level of defects on a site of Si in β-Si₃N₄", "Capture at the (0/-1) level of Sn on a cation's site, in several hosts"], "method": "Every value is calculated by DFT, and not measured, in our plane-wave PAW DFT code. Each is under its method's name: the screened hybrid HSE06; DD-r²SCAN, which is r²SCAN with a share of 1/ε∞ = 0.248 of unscreened exact exchange; the middle-range hybrid HISS; or plain r²SCAN, whose gap is too narrow. The cell has 168 sites, on r²SCAN's lattice, with one mean-value k-point and smooth cutoffs centred on 480 eV (HSE06 and HISS) and 510 eV (DD-r²SCAN and r²SCAN). Each charge's start came from a search of many sites, shapes and spins in r²SCAN and HSE06, on an earlier build. HSE06 relaxed those starts. To find two states that a downhill path joins, one charge's structure is then given the other charge and relaxed. Each method relaxed both states at those spins, and followed each along the line through the minima, with closed shells kept unpolarised. Lower electronic states were searched for at both minima's structures, and not at the other points. The points take a looser SCF tolerance than the default, which moved a test's energy by under 0.2 meV. Where the carrier leaves its orbital on the defect, the difference of the two curves is extended as a straight line. Levels have Kumagai and Oba's correction (Phys. Rev. B 89, 195205), and count from that method's own band edges. The ions beyond the cell are added, as a second vibration that a point charge displaces, to the relaxation energies, Huang–Rhys factors, light, barriers and cross-sections. Cross-sections follow Alkauskas, Yan and Van de Walle (Phys. Rev. B 90, 075202), on each method's anharmonic curves. All take HSE06's electron–phonon coupling with the bands within 26 meV of the edge, uncorrected for the cell's charge, and a point charge's Sommerfeld factor at HSE06's harmonic mean mass. That analysis is by our own code. There is no spin–orbit coupling, dispersion term, vibrational entropy or narrowing of the gap by vibrations.", "lab_check": {"result": "This kind missed most of the marks that were set before it was compared with measurements. Only its levels passed. The figures are HSE06's, mostly for Si, Ge and GaN, and no gate oxide or silicon nitride was checked.", "levels": "Passed in HSE06 and DD-r²SCAN, and missed in the other two. 55 of 57 were found, and missed by 0.13 eV on average (10% of the gap), and by up to 0.67. DD-r²SCAN's missed by 0.13, HISS's by 0.18 and r²SCAN's by 0.28. Differences within a host missed by 0.14 eV, which is 90% of their mean size, though those over 0.2 eV had the right sign in 93% of pairs. The only three in oxides (Ga₂O₃ and ZnO) were all about 0.4 eV too shallow (34 to 71% of their depth). HSE06's gaps of GaN and AlN are 8% too narrow, and the other hybrids' 5 to 16% too wide. Oxides' gaps may be further off.", "relaxation_energies": "Missed. 20 were too large by 0.17 eV on average (53% of the measured mean), as an offset and not a factor, and the other hybrids' were larger still. In GaN about 0.07 eV of that comes from how the measured ones are defined. Changes within a host were good to 28%, and those over 0.1 eV had the right sign in 96% of pairs. Ten phonon energies were 37% too low, largely as they leave out the ions beyond the cell.", "light": "Missed. All 16 energies were too low, by 0.45 eV on average (17%; DD-r²SCAN's missed by 12% and HISS's by 11%) and by up to 1.3 in ZnO, though changes over 0.2 eV within a host all had the right sign. Ten widths in GaN were within 11% on average, but their order was unreliable.", "cross_sections": "Missed badly. 30 of 44 got a value. The 16 that release under three times their relaxation energy were off by a median factor of 10, and by up to 10⁵. The other 14 were off by a median factor of about 6,000, and by up to 10¹⁰ or more, nearly all too low, as were all 7 at attractive centres.", "barriers": "Missed. The cross-sections' own had a value for only 11, which missed by 0.02 eV on average, or as much as their size. Of the 16 classical barriers on the curves, 8 were under 0.1 eV, and the rest were 0.12 to 2.3 eV. So a high barrier or a small cross-section here doesn't show that the real capture is slow."}, "known_error": "A random sample, of 69 levels of 25 defects, was repeated in HSE06 in a cell about twice as large, at one k-point. In gaps over 2 eV the levels moved by 0.3% of the gap on average, the relaxation energies by 1.5% of their mean and the barriers by 5% of theirs. In narrower gaps those were 1.3%, 7% and 27%, the last mostly in a few cases. Cross-sections typically moved under twofold, but at worst by over 10⁵ (in Ge). By the later, fuller set of those repeats, about one in nine distances between the minima, and one in seven Huang–Rhys factors, moved by 10% or more. Searching 26 crossings in all coordinates changed their barriers by about 20% of their mean, and lowered 5 by over 0.1 eV. In a small cell, VASP's HSE06 repeated 172 sums of the two relaxation energies to 0.3% of their mean in the wider gaps, and to 0.5% in the narrower. In one more it ended in another electronic state, and was 55% higher. A barrier that rests on an extended curve is rough. Searching 61 defects again, with three times the random moves, found a lower state at 7 of their 183 stable charges (4%).", "definitions": "Q is the mass-weighted distance along the straight line from the higher charge's minimum (x = 0) to the lower's (x = 1). A charge's relaxation energy is its energy at the other's structure above its own minimum. Its phonon energy is from the cell's curvature along Q about that minimum, and its Huang–Rhys factor counts the phonons in its relaxation. A barrier on the curves is the least classical energy at which the two states meet, with the carrier at its band's edge. Tunnelling or a crossing off the line can make a real activation energy far lower, and a repulsive centre's field adds to it. Marcus's is (released − λ)²/4λ, for the mean relaxation energy λ, where the two are within twofold. A capture is inverted if it releases more than the final charge's relaxation energy. Light's energies are vertical ones, between the level and that band's edge. They're given where they lie in the gap and both charges keep the carrier on the defect, and don't show that it glows. A width is at half height, for a Gaussian. It takes one vibration along the line for all those in the cell, and so is narrower than they would give wherever soft and stiff ones both take part. A cross-section is for direct capture by many phonons alone, into one final structure, and is the coefficient over √(3kT/m), with the density-of-states mass. It leaves out capture through excited or hydrogen-like states, other vibrations, Auger capture and light, so a real one can be far larger. The carrier is taken to be in its band, though many oxides trap holes by themselves. A host's atom between the sites, with an empty site beside it, has sometimes just swung aside by about 1 Å, with its bonds whole. A small v is a vacancy.", "notes_with_values_in_HSE06_unless_they_name_another_method": ["Some of these results are doubtful; see the notes after them."], "band_gap_eV": {"HSE06": 5.77, "DD-r²SCAN": 6.95, "HISS": 6.62, "r²SCAN": 4.99}, "level_above_valence_band_eV": {"HSE06": 5.21, "DD-r²SCAN": 5.8, "HISS": 5.93, "r²SCAN": 4.45}, "distance_between_the_minima_u½Å": {"HSE06": 4.71, "DD-r²SCAN": 4.68, "HISS": 4.45, "r²SCAN": 4.97}, "longest_move_of_an_atom_Å": {"HSE06": 0.36, "DD-r²SCAN": 0.36, "HISS": 0.34, "r²SCAN": 0.38}, "part_of_each_relaxation_energy_from_ions_beyond_the_cell_eV": 0.21, "states": [{"charge": 0, "net_spin_μB": 0, "structure_in_HSE06": "One Sn lies on a 4-fold site of Si, with 4 N at 1.97 to 1.98 Å.", "relaxation_energy_eV": {"HSE06": 1.71, "DD-r²SCAN": 1.78, "HISS": 1.79, "r²SCAN": 1.7}, "phonon_energy_meV": {"HSE06": 24, "DD-r²SCAN": 25, "HISS": 26, "r²SCAN": 23}, "Huang_Rhys_factor": {"HSE06": 63.0, "DD-r²SCAN": 64.0, "HISS": 62.0, "r²SCAN": 65.0}}, {"charge": -1, "net_spin_μB": 1, "structure_in_HSE06": "One Sn lies 0.34 Å from a 4-fold site of Si, with 4 N at 2.03 to 2.11 Å.", "relaxation_energy_eV": {"HSE06": 0.98, "DD-r²SCAN": 1.15, "HISS": 1.12, "r²SCAN": 0.95}, "phonon_energy_meV": {"HSE06": 25, "DD-r²SCAN": 26, "HISS": 27, "r²SCAN": 24}, "Huang_Rhys_factor": {"HSE06": 32.0, "DD-r²SCAN": 37.0, "HISS": 35.0, "r²SCAN": 32.0}}], "electron_capture": {"reaction": "Sn_Si(0) + e⁻ → Sn_Si(-1)", "centre": "neutral", "energy_released_eV": {"HSE06": 0.56, "DD-r²SCAN": 1.15, "HISS": 0.69, "r²SCAN": 0.53}, "barrier_rests_on_an_extended_curve_in": "r²SCAN", "barrier_on_the_curves_eV": {"DD-r²SCAN": 0.0}, "Marcus's_barrier_eV": {"HSE06": 0.12, "DD-r²SCAN": 0.02, "HISS": 0.1, "r²SCAN": 0.12}, "absorbed_light_that_frees_the_carrier_eV": {"HSE06": 2.27, "DD-r²SCAN": 2.93, "HISS": 2.48, "r²SCAN": 2.24}, "doubts_on_the_cross_section": "A value over 6.0e-14 cm² passes what s-wave scattering allows at 300 K, so it only shows that the capture is very fast.", "direct_multiphonon_cross_section_at_300_K_cm²": {"HSE06": 2.2e-15, "DD-r²SCAN": 8.8e-14, "HISS": 2.8e-15, "r²SCAN": 1.7e-16}, "its_range_among_the_hybrids_in_decades": 1.6, "in_HSE06": {"coupling_eV_per_u½Å": 0.04, "coupling_taken_at": "Sn_Si(-1)", "Sommerfeld_factor_at_300_K": 1.0, "coefficient_at_300_K_cm³_per_s": 3e-08, "cross_section_cm²": {"150 K": 5.5e-16, "450 K": 3.8e-15}, "its_activation_energy_near_300_K_eV": 0.04}}, "hole_capture": {"reaction": "Sn_Si(-1) + h⁺ → Sn_Si(0)", "centre": "attractive", "energy_released_eV": {"HSE06": 5.21, "DD-r²SCAN": 5.8, "HISS": 5.93, "r²SCAN": 4.45}, "barrier_on_the_curves_eV": {"HSE06": "over 2.5", "DD-r²SCAN": "over 2.5", "HISS": "over 2.5"}, "Marcus's_barrier_eV": {"HSE06": "over 2.5", "DD-r²SCAN": "over 2.5", "HISS": "over 2.5", "r²SCAN": 1.84}, "emitted_light_eV": {"HSE06": 3.49, "DD-r²SCAN": 4.02, "HISS": 4.14, "r²SCAN": 2.75}, "its_width_at_0_K_eV": {"HSE06": 0.58, "DD-r²SCAN": 0.59, "HISS": 0.61, "r²SCAN": 0.57}, "doubts_on_the_cross_section": "In HSE06 the capture releases over three times its relaxation energy, where one vibration gives far too little, and other routes usually take over. An attractive centre often captures much faster through its hydrogen-like states.", "direct_multiphonon_cross_section_at_300_K_cm²": {"HSE06": "under 1e-24", "DD-r²SCAN": "under 1e-24", "HISS": "under 1e-24", "r²SCAN": "under 1e-24"}, "in_HSE06": {"coupling_eV_per_u½Å": 0.0061, "coupling_taken_at": "Sn_Si(0)", "Sommerfeld_factor_at_300_K": 21.0}}, "agreement_between_methods": {"the_level_lies": {"in the gap's upper half": "HSE06, DD-r²SCAN, HISS and r²SCAN"}, "the_lower_barrier_on_the_curves_is": {"the electron's": "HSE06, DD-r²SCAN, HISS and r²SCAN"}, "the_electron's_capture_is": {"not inverted": "HSE06, DD-r²SCAN, HISS and r²SCAN"}, "the_hole's_capture_is": {"inverted": "HSE06, DD-r²SCAN, HISS and r²SCAN"}, "range_of_λ_among_the_hybrids_as_percent_of_its_mean": 8}, "atoms_in_HSE06": {"orbital_that_takes_the_carrier": "By Löwdin's projections at x = 0.5 and one k-point, which can make like atoms differ, it has 45% on Sn1 (mostly s), 11% on N2 (mostly p), 11% on N3 (mostly p) and 10% on N4 (mostly p), and 3% on the half of the atoms that is furthest from the defect.", "bonds_and_near_distances_that_change_most_Å_from_0_to_-1": ["N1–Sn1 1.965 → 2.111", "N2–Sn1 1.965 → 2.048", "N3–Sn1 1.965 → 2.047", "N4–Sn1 1.979 → 2.034", "Si2–N5 1.719 → 1.757", "Si1–N2 1.696 → 1.670"], "columns": "atom | place at x = 0, in Å from the defect's middle | move to x = 1, in Å | moments at x = 0 and 1, in μB | Bader charges likewise", "nearest_atoms": ["Sn1 | 0.00 0.00 0.00 | -0.28 -0.22 0.00 | 0.00 0.39 | 2.25 1.72", "N1 | 1.84 0.69 0.00 | -0.18 -0.08 0.00 | 0.00 0.00 | -2.16 -2.22", "N2 | -0.94 0.43 1.67 | 0.06 0.20 0.09 | 0.00 0.11 | -2.16 -2.20", "N3 | -0.94 0.43 -1.67 | 0.06 0.20 -0.09 | 0.00 0.11 | -2.16 -2.20", "N4 | 0.22 -1.97 0.00 | 0.32 -0.12 0.00 | 0.00 0.14 | -2.19 -2.20", "Si1 | 0.00 -0.09 2.99 | 0.02 0.04 0.01 | 0.00 0.01 | 3.19 3.19", "Si2 | 3.10 -0.45 0.00 | -0.11 0.00 0.00 | 0.00 0.00 | 3.20 3.19", "N5 | 4.50 0.55 -0.01 | -0.07 0.01 0.00 | 0.00 0.00 | -2.40 -2.39"]}, "curves_in_HSE06": {"columns": "x | Q in u½Å | the cell's energy in eV above its own minimum, of Sn_Si(0) | of Sn_Si(-1). Brackets mark a point that the curve leaves out, as one charge's electrons are changing their state there or before it, and a dash one that wasn't obtained.", "points": ["-1.16 | -5.48 | 2.620 | –", "-0.88 | -4.15 | 1.423 | (2.341)", "-0.60 | -2.82 | 0.621 | (1.558)", "-0.30 | -1.43 | 0.151 | (1.061)", "0.00 | 0.00 | 0.000 | 0.774", "0.25 | 1.18 | 0.096 | 0.578", "0.50 | 2.36 | 0.378 | 0.328", "0.75 | 3.53 | 0.847 | 0.097", "1.00 | 4.71 | 1.507 | 0.000", "1.31 | 6.18 | 2.598 | 0.180", "1.56 | 7.37 | 3.688 | 0.608", "1.85 | 8.70 | 5.103 | 1.393", "2.16 | 10.16 | 6.821 | 2.575"]}, "host_crystal": {"primitive_cell_Å": ["0.0000 0.0000 -2.9061", "3.8027 -6.5865 0.0000", "-7.6055 0.0000 0.0000"], "supercell_matrix": [[0, 2, 1], [0, 1, -1], [-4, -1, 0]], "nearest_image_Å": 13.2, "means_over_directions_in_r²SCAN": {"optical_permittivity": 4.02, "static_permittivity": 7.75, "mean_longitudinal_optical_phonon_meV": 130}, "masses_of_one_band_and_valley_in_HSE06": {"electron": {"density_of_states": 0.71, "harmonic_mean": 0.47}, "hole": {"density_of_states": 1.0, "harmonic_mean": 0.96}}}, "notes_on_the_results": {"notes_with_values_in_HSE06_unless_they_name_another_method": ["Sn_Si(-1) is never the lowest charge (a negative U), by at least 0.94 eV: 0 and -2 are equal at 4.27 eV from the valence band's edge.", "In r²SCAN the relaxation energy of Sn_Si(-1) is from a calculated point that the curves leave out, where the carrier has partly spread. The extended curve passes above it, at 1.43 eV, since the spreading lowers that point and the extension can overshoot, so the electron's barrier is rough.", "In r²SCAN the curves leave out one or more points at or between the minima, from where the energy or slope breaks from their trend, so barriers beyond that are less sure."]}, "run_times": ["HSE06 relaxation and search for lower electronic states in our DFT code, 2 runs (168 atoms): 20 to 26 s each on one H200.", "HSE06 relaxation and search for lower electronic states in our DFT code (168 atoms): 24 s on one H100.", "HSE06 in our DFT code: both charges' relaxations, the points of both curves, and the searches for lower electronic states (168 atoms): 138 s on one H200.", "HSE06 relaxation of the perfect supercell, and band edges in the primitive cell, in our DFT code (168 atoms): 27 s on one H200.", "HSE06 electron–phonon couplings with the band edges in our DFT code (168 atoms): 90 s on one H200.", "DD-r²SCAN in our DFT code: both charges' relaxations, the points of both curves, and the searches for lower electronic states (168 atoms): 140 s on one H200.", "DD-r²SCAN relaxation of the perfect supercell, and band edges in the primitive cell, in our DFT code (168 atoms): 17 s on one H200.", "HISS in our DFT code: both charges' relaxations, the points of both curves, and the searches for lower electronic states (168 atoms): 167 s on one H200.", "HISS relaxation of the perfect supercell, and band edges in the primitive cell, in our DFT code (168 atoms): 37 s on one H200.", "r²SCAN in our DFT code: both charges' relaxations, the points of both curves, and the searches for lower electronic states (168 atoms): 343 s on 32 vCPUs (AMD EPYC).", "r²SCAN relaxation of the perfect supercell, and band edges in the primitive cell, in our DFT code (168 atoms): 12 s on 32 vCPUs (AMD EPYC)."]}